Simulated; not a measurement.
{"formula": "Zn2Ga2Bi", "space_group": "I4/mmm", "property": "orbital make-up of the electronic states", "method": {"name": "r²SCAN, with Löwdin's projections of the states", "program": "our DFT code", "known_error": "In our tests on 61 crystals, our DFT code and VASP agreed within 0.05 eV on a centre and 1 point on a share nine times in ten, but another choice of orbitals often changes a share by 10 to 60% of itself, and typically moves a centre by 0.1 eV, or by 0.3 for an early metal's d and 0.7 for a metal's p."}, "notes": ["Our DFT code projects the states on free atoms' orbitals, made orthogonal by Löwdin's method, and our own script averages over energy, so counts and shares are approximate.", "A shell's centre is the mean energy of the middle 80% of its filled states, over all its element's atoms, and its marks are the means around their 10% and 90% points. Its count includes its share of the bonds, so a formally empty shell has one too.", "In our tests against measurement (in arXiv:1505.05245 and arXiv:2007.11150), r²SCAN put the d states of Zn and Cd 1.6 to 3.2 eV too high.", "Energies are from the Fermi level, and states are counted down to −17 eV. A shell may have gaps between its marks, so its centre is a mean and needn't be a level. Weight in a distant band can pull a mark far out, and the centre too.", "Densities of states are of both spins, and are converged to about 5%, except beside narrow peaks and in dips. Those at the Fermi level are averaged over about 0.1 eV, so beside a steep edge they take in its tail.", "The rest of the states lies in shells that aren't named, such as most elements' outer s, or in no orbital, as between the atoms. Most metals' empty p shells aren't projected on, so their neighbours' counts and shares take in part of that weight.", "These states are calculated without spin–orbit coupling, which would split Bi 6p."], "structure": {"cell": {"a": 4.066, "c": 11.801}, "sites": [["Zn", "4e", 0, 0, 0.3946], ["Ga", "4d", 0, 0.5, 0.25], ["Bi", "2a", 0, 0, 0]], "relaxed_in": "r²SCAN", "starting_structure": "a calculated one from the Alexandria database"}, "values": {"filled_shells": {"Zn 3d": {"electrons_per_atom": 9.9, "centre_eV": -7.79, "lower_mark_eV": -8.2, "upper_mark_eV": -7.4}, "Ga 4s": {"electrons_per_atom": 1.4, "centre_eV": -5.86, "lower_mark_eV": -9.6, "upper_mark_eV": -1.3}, "Ga 4p": {"electrons_per_atom": 2.3, "centre_eV": -4.02, "lower_mark_eV": null, "upper_mark_eV": -0.8}, "Bi 6s": {"electrons_per_atom": 1.9, "centre_eV": -10.85, "lower_mark_eV": -12.3, "upper_mark_eV": -5.1}, "Bi 6p": {"electrons_per_atom": 3.4, "centre_eV": -2.92, "lower_mark_eV": -6.9, "upper_mark_eV": -0.6}}, "states_at_the_fermi_level_per_eV_per_atom": 0.33, "mean_states_per_eV_per_atom_in_ranges_from_the_fermi_level": {"−1.5 to 0 eV": 0.37, "−0.3 to 0 eV": 0.34, "0 to 0.3 eV": 0.31, "0 to 1.5 eV": 0.37}, "shares_at_the_fermi_level_percent": {"Ga 4p": 34, "Bi 6p": 31, "Ga 4s": 12, "Bi 6s": 1, "Zn 3d": 1, "the rest": 20}, "states_at_the_fermi_level_per_eV_per_atom_of_its_element": {"Zn 3d": 0.01, "Ga 4s": 0.1, "Ga 4p": 0.28, "Bi 6s": 0.022, "Bi 6p": 0.51}}, "ground_state": {"method": "r²SCAN", "program": "our DFT code", "energy_above_hull_meV_per_atom": 137, "magnetic_order": "none"}, "notes_on_the_results": {"notes": ["Part of Ga 4p lies far down, among the s bands, which pull its lower mark down to −9.4 eV, so that isn't given as a value.", "Within 1.5 eV of the Fermi level the density of states, per eV and atom and averaged over about 0.1 eV, is highest (0.46) at the lower end of that range. Within 1.5 eV of the Fermi level it is lowest (0.29) at +0.10 eV."]}, "run_times": {"this_property": ["Our DFT code, r²SCAN single point with density of states (5 atoms, 9×9×9 k-mesh, 17×17×17 k-mesh for the density of states): 21 s on 4 vCPUs (AMD EPYC)."]}}